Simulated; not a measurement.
{"formula": "Ag5Au12Ga2", "space_group": "C2/m", "property": "relaxed structure and formation energy", "method": {"name": "r²SCAN", "program": "dft", "known_error": "On alloys and other crystals with few anions or none in our tests, it missed measured formation enthalpies by 0.05 eV per atom and volumes by 1.5% on average. Its competing phases and elements may have used any of our builds. Put on one zero, their energies agreed within 0.13 meV per atom in nine of ten, but about one magnetic run in fifty ended in another state."}, "notes": ["DFT took every step of the relaxation. No distortion of lower symmetry was looked for, except any that an order of spins or orbitals brings, so the crystal may be unstable against one.", "The values with spin–orbit coupling rest on a further run, with no atom moved. All the others leave it out.", "The hull is built from a list of measured and predicted phases of these elements, in the same method. Most of those were relaxed by a learned potential and then loosely by DFT, which in a few left the potential's cell as it was.", "In our tests the cohesive energies of 22 transition metals missed by 0.4 eV per atom on average, and a compound carries its elements' errors in proportion.", "The states at the Fermi level are averaged over about 0.1 eV.", "A label such as Ag1 counts that element's sites, in the structure's order.", "The formation energy is relative to fcc Ag, fcc Au and α-Ga.", "Our list of phases has no other structure of this formula, so none was compared."], "values": {"formation_energy_eV_per_atom": -0.065, "energy_above_hull_meV_per_atom": 34, "cohesive_energy_eV_per_atom": 3.28, "band_gap_eV": 0.0, "states_at_fermi_level_per_eV_per_atom": 0.24, "unenhanced_sommerfeld_coefficient_mJ_per_K2_per_mol_of_atoms": 0.58, "density_g_per_cm3": 15.07, "volume_Å3_per_atom": 17.65, "magnetic_order": "none", "formation_energy_with_spin_orbit_eV_per_atom": -0.066, "band_gap_with_spin_orbit_eV": 0.0, "states_at_fermi_level_with_spin_orbit_per_eV_per_atom": 0.25, "dimensions_of_bonding": 3, "is_polar": false, "nearest_neighbours_Å": {"Au–Ga": 2.58, "Ag–Au": 2.8}, "neighbours": {"Ag1": "8 Au (2 at 2.80, 4 at 2.82 and 2 at 3.37 Å) and 2 Ag at 2.97 Å", "Ag2": "11 Au at 2.86 to 3.40 Å and 3 Ag (1 at 2.91, 1 at 2.97 and 1 at 3.12 Å)", "Ag3": "9 Au at 2.81 to 3.13 Å and 2 Ag at 2.91 and 3.12 Å", "Au1": "2 Ga at 2.71 Å, 5 Ag at 2.80 to 3.37 Å and 5 Au (3 at 2.81 and 2 at 3.08 Å)", "Au2": "2 Ga at 2.72 Å, 3 Ag (1 at 2.87, 1 at 3.13 and 1 at 3.14 Å) and 8 Au at 2.96 to 3.07 Å", "Au3": "1 Ga at 2.58 Å, 7 Au at 2.76 to 3.29 Å and 4 Ag (2 at 2.82, 1 at 3.02 and 1 at 3.40 Å)", "Au4": "1 Ga at 2.68 Å, 5 Au at 2.76 to 3.07 Å and 4 Ag at 2.81 to 2.93 Å", "Ga": "8 Au at 2.58 to 2.72 Å"}, "shortest_distances_of_other_pairs_Å": {"Ag–Ga": 3.43}, "lowest_mixture_of_other_formulas": [{"formula": "Ag2Au3", "space_group": "P4/m", "share_of_atoms": 0.526, "formation_energy_eV_per_atom": -0.071, "structure_is_from": "OQMD"}, {"formula": "Au3Ga2", "space_group": "Pnma", "share_of_atoms": 0.263, "formation_energy_eV_per_atom": -0.187, "structure_is_from": "Alexandria"}, {"formula": "AgAu3", "space_group": "Pm-3m", "share_of_atoms": 0.21, "formation_energy_eV_per_atom": -0.06, "structure_is_from": "the Materials Project"}], "energy_above_that_mixture_meV_per_atom": 34}, "structure": {"cell": {"a": 13.368, "b": 9.151, "c": 5.523, "beta": 97.01}, "sites": [["Ag", "2a", 0, 0, 0], ["Ag", "4i", 0.2237, 0, 0.0385], ["Ag", "4i", 0.3143, 0, 0.586], ["Au", "4i", 0.103, 0, 0.4729], ["Au", "4i", 0.4549, 0, 0.2322], ["Au", "8j", 0.0998, 0.2656, 0.1283], ["Au", "8j", 0.1916, 0.2484, 0.708], ["Ga", "4h", 0, 0.2538, 0.5]], "relaxed_in": "r²SCAN", "before_relaxation": {"source": "a calculated one from the Alexandria database", "space_group": "C2/m", "cell": {"a": 13.514, "b": 9.386, "c": 5.513, "beta": 98.04}, "sites": [["Ag", "2a", 0, 0, 0], ["Ag", "4i", 0.2221, 0, 0.0386], ["Ag", "4i", 0.3162, 0, 0.5882], ["Au", "4i", 0.1032, 0, 0.4821], ["Au", "4i", 0.4554, 0, 0.23], ["Au", "8j", 0.0995, 0.2641, 0.1282], ["Au", "8j", 0.1925, 0.2498, 0.7069], ["Ga", "4h", 0, 0.2532, 0.5]]}}, "notes_on_the_results": {"notes": ["No lower state came from starting with parallel spins."]}, "run_times": {"relaxation_and_ground_state": ["The learned potential PET-MAD, first guess at the structure, which DFT may not use (19 atoms): 15 s on 4 vCPUs (AMD EPYC).", "r²SCAN single point, 2 runs (19 atoms, 30 k-points, spin-polarised): 36 to 43 s each on 4 vCPUs (Intel Xeon).", "r²SCAN single point, 8 runs (19 atoms): from 9 s to 37 s (both of those: 120 k-points, spin-polarised, light settings) on 16 vCPUs, summing to 3.0 min.", "r²SCAN relaxation, 5 runs (19 atoms): from 15 s (120 k-points, 6 steps) to 1.7 min (288 k-points, 6 steps) on 16 vCPUs, summing to 3.2 min.", "r²SCAN single point with band energies (19 atoms, 147 k-points, bands at 186 k-points): 56 s on 16 vCPUs (Intel Xeon).", "r²SCAN single point with density of states (19 atoms, 75 k-points, 600-point k-mesh for the density of states): 34 s on 16 vCPUs (Intel Xeon).", "r²SCAN+SOC single point with density of states (19 atoms, 75 k-points, 600-point k-mesh for the density of states): 2.9 min on 16 vCPUs (Intel Xeon).", "Together these used 2.9 vCPU-hours."]}}